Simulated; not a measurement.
{"formula": "Ti6Sn2O", "space_group": "P-3m1", "property": "dilute substitutional solute", "of": {"solute": "Si"}, "method": {"name": "r²SCAN supercell, relaxed in a fixed cell and corrected for its strain", "program": "dft", "known_error": "In pure non-magnetic metals, plain r²SCAN missed 22 measured heats of solution by 0.13 eV on average and up to 0.5, 32 changes of volume by 0.6 Å³ and up to 3.8, with transition metals' the worst, and 18 bindings with a vacancy by 0.07 eV and up to 0.2, and all three heats at saturation were 0.3 to 0.7 eV too high; no compound was checked; no magnet was checked in this functional."}, "notes": ["One atom of Si took the place of one of Sn or Ti or O in an antiferromagnetic supercell of 54 atoms that repeats every 9.6 Å, and the atoms were relaxed in the fixed cell. Each of three unlike sites was calculated.", "The values leave out spin–orbit coupling."], "caution": "The crystal's structure or ground state is in some doubt; see the notes after the results.", "structure": {"cell": {"a": 5.91, "c": 4.783}, "sites": [["Ti", "6i", 0.1644, 0.8356, 0.2615], ["Sn", "2d", "1/3", "2/3", 0.7562], ["O", "1a", 0, 0, 0]], "relaxed_in": "r²SCAN", "starting_structure": "a guess, made by putting other elements into another crystal's structure, and relaxing or resizing it with learned potentials"}, "values": {"replaces": "Sn", "heat_of_solution_from_its_element_eV": -1.32, "chemical_potential_of_the_replaced_atom_for_that_heat_from_its_element_eV": -1.06, "heat_of_solution_at_saturation_eV": 0.67, "change_of_volume_Å3_per_solute_atom": -8.4}, "ground_state": {"method": "r²SCAN", "program": "dft", "energy_above_hull_meV_per_atom": 0, "magnetic_order": "antiferromagnetic", "kind_of_order_is_decided_in_this_method": false}, "notes_on_the_results": {"notes": ["Its heat of solution on Sn is −1.32 eV, counted from Si (space group Fd-3m), so dissolving it gives off heat. That is for the growth of the host that favours the solute most, with a chemical potential, counted from the element at 0 K, of −1.06 eV for Sn, in equilibrium with solid Ti₃O from the Materials Project and solid Ti₃Sn from the Materials Project. The heat would be 0.77 eV on Ti and 1.20 eV on O, in the growth that favours each. So those differences needn't be site preferences. The Si prefers the site of Sn to that of O by 2.41 eV where the host is grown poorest in Sn, the site of Sn to that of Ti by 1.38 eV where it is poorest in Ti, and the site of Sn to that of Ti by 2.35 eV where it is poorest in O. At saturation the heat on Sn is 0.67 eV, with chemical potentials, counted from the elements at 0 K, of −1.90 eV for Si and −0.98 eV for Sn, in equilibrium with solid Ti₂O (structure by analogy), solid Ti₃O from the Materials Project and solid Ti₅Si₃ from the Materials Project. That heat depends on how stable solid Ti₂O really is, for which only a predicted structure was used. The higher the heat at saturation, the less dissolves.", "With the Si on Sn, relaxing moves the nearest atoms: 12 Ti by 0.08 Å inwards on average. The Si ends 0.05 Å off the site, and as nearest neighbours has 12 Ti at 2.83 to 2.92 Å. By the cell's stress and the host's bulk modulus, each atom of Si would shrink the crystal by 8.4 Å³, or 52% of a mean atom's volume. For the fixed cell's strain, 0.02 eV has been taken off its energy there. The Si itself has next to no moment. The cell has a net moment of 0.19 μB.", "On Ti the Si would change the volume by +0.8 Å³, and has 6 Ti at 2.55 to 3.06 Å, 1 Sn at 2.68 Å and 1 O at 2.69 Å. On O it would change the volume by +17.1 Å³, and has 6 Ti at 2.35 Å.", "No site between the atoms was calculated. Each cell was relaxed again after the Si had been pushed 0.3 Å off its place, so that no symmetry could hold it. That gained no more than 0.02 eV. A lower form may still have been missed. Zero-point motion and the entropy of vibrations are left out.", "The remaining notes are on the crystal's structure and ground state.", "The magnetic order is undecided, since the lowest states are too close to rank with confidence. Only some starts reach its moments, and DFT often gives such a metal moments that the real one lacks, so this one's may not be real."]}, "run_times": {"this_property": ["Choice of a supercell: 2 s on 16 vCPUs (AMD EPYC).", "r²SCAN single point, 6 runs (spin-polarised): from 26 s (18 atoms, 576 k-points) to 19 min (54 atoms, 192 k-points) on 16 vCPUs, summing to 31 min.", "r²SCAN relaxation in a fixed cell, 9 runs (54 atoms, 3×3×3 k-mesh, spin-polarised): from 30 s (5 steps) to 12 min (6 steps) on 16 vCPUs, summing to 38 min.", "Together these used 18 vCPU-hours.", "Its runs, timed or not, include those on the perfect crystal, but not any shared ones behind its elements' energies and its competing phases."]}}